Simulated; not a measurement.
{"step": "C2H5* → CH3* + CH2*", "face": "hexagonal MoSi₂(10-11)", "about": "Part of a network of reactions for the thermal atomic layer deposition of MoSi2 on itself. The slab was cut from the crystal at rev-vdW-DF2's lattice (a = 4.612, c = 6.600 Å), and is 6.8 Å thick, with its lowest 45% of atoms held and Si outermost. In rev-vdW-DF2 it had the lowest surface energy, by only 0.7%, of 24 endings of 6 low-index faces that aren't polar, each in its smallest cell, at chemical potentials midway between those of the film's equilibria with its two neighbouring solids. In rev-vdW-DF2's tests of this slab with Cl, CO and an adatom, a finer k-mesh than the energies' moved an energy of adsorption by up to 0.02 eV (1.5%), a wider cell (where the site was the same) by 0.02 eV (1.3%), and more held layers by 0.03 eV (2.0%), where the percentages are of those energies' mean size. The solid MoSi2 of a cycle's reactions is the usual form, against which this one's static energy is +0.028 eV an atom in rev-vdW-DF2. The film is taken to be this form of the crystal, though it may grow in another, or be amorphous.", "method": "Plane-wave PAW DFT in our DFT code. rev-vdW-DF2 made the structures and vibrations, from starts that learned potentials proposed, and r²SCAN+rVV10, optB88-vdW and RPBE are single points on those structures. optB88-vdW is close kin to rev-vdW-DF2, so their agreement shows little, and RPBE has no dispersion, so it binds large fragments too weakly. A star marks what is adsorbed. Each fragment is alone in its cell on a clean face, where a film that grows is crowded and rough. Energies are electronic, with no zero-point energy unless they say so. The slab is Mo18Si42, with its lowest 27 atoms held, in a cell of 1.07 nm² by 22.5 Å, with a dipole correction. Its k-mesh is 2×2 shifted for structures and 3×3 for energies, which are extrapolated from a Gaussian smearing of 0.2 eV. Each energy had a search for lower electronic states. rev-vdW-DF2's also tested for a magnet, and the other methods have spin only where it found one. Wavenumbers are with the slab held still, so by the reduced mass the stretch of a bond to one of its atoms is too low, by up to about half where that atom is much the lighter. Reactants and products are each at their lowest found, and apart, from runs that aren't among those timed here. Atoms count as bonded within 1.22 times the sum of their covalent radii plus 0.1 Å, and hollows of different stacking aren't told apart.", "search": "The learned potential PET-MAD began 18 scans and 40 guesses with the bonds half made, and refined the lowest, which it also tried at 24 other places. Another learned potential climbed from 32 copies of the lowest tops. DFT tried 4 of the lowest paths, and a lower one may exist. Moves between sites and conformers are taken to be faster than the step. One calculator jumped between all these structures, which is the likely cause of any warning on its trajectory's energy.", "known_errors": ["Against 15 barriers of small molecules on Ru, Rh, Ir and NiAl, derived from measurements (three are those of functionals that match molecular beams, one of them RPBE), the mean absolute error was 0.41 eV (46% of the mean size) in rev-vdW-DF2, 0.50 (55%) in r²SCAN+rVV10, 0.35 (39%) in optB88-vdW and 0.16 (18%) in RPBE. On average rev-vdW-DF2 put the 7 from the gas 0.56 eV (77%) too low, the 5 splittings on the surface 0.29 eV (31%) too low and the 3 recombinations 0.28 eV (22%) too high. In rev-vdW-DF2, 29 differences between them of over 0.2 eV (0.87 on average) were 58% off, and 86% had the right sign. So rev-vdW-DF2 missed our pass mark (0.2 eV and 25%, with differences under 50% off and 85% right in sign). RPBE met it. Trends between faces are barely tested. No measured case had a halogen, a precursor or a large ligand, or was on Mo or a silicide.", "A random 162 steps were searched again on PET-MAD alone, about three times as hard and from another seed. In rev-vdW-DF2 its top was over 0.1 eV lower (about 14% of a typical barrier) in 24, and that much higher in 11. Only 10 of the lower ones were converged saddles that lead to the products, and those were at most 0.5 eV lower.", "As a test of the program alone, VASP made r²SCAN+rVV10 single points on the same structures for 1099 steps of smaller fragments without spin. Its barriers differed from our DFT code's by a mean 0.004 eV (0.6% of their mean size), and by at most 0.03."], "outcome": "The top is a saddle that was converged on DFT's forces, with a negative curvature along its mode. DFT relaxations from its two sides gave the structures before and after it. Those could stop at 0.05 eV/Å, so either may be a shelf and no true minimum.", "top_above_the_reactants_eV": {"rev-vdW-DF2": 2.08, "r²SCAN+rVV10": 2.18, "optB88-vdW": 2.1, "RPBE": 2.13, "range": "0.10 eV, 5% of their mean size (0.10 eV without RPBE)"}, "reaction_energy_eV": {"rev-vdW-DF2": -0.24, "r²SCAN+rVV10": -0.37, "optB88-vdW": -0.21, "RPBE": -0.2, "range": "0.17 eV, 67% of their mean size (0.16 eV without RPBE)", "signs": "agree"}, "rates": {"about": "By transition-state theory, at kT/h over the highest in free energy of the top and the two sides, with no tunnelling, diffusion or count of equivalent paths. Where two fragments meet, a constant is per site, and is to be multiplied by both coverages. The adsorbate's atoms vibrate harmonically on a rigid slab, with imaginary modes and those under 50 cm⁻¹ raised to that, which understates the entropy of what is loosely bound.", "°C": [200, 300, 400], "forward": {"rev-vdW-DF2_zero_point_change_to_the_top_eV": -0.12, "rev-vdW-DF2_prefactor_over_the_top_at_300_°C_per_s": "6.9e+12", "log10_rate_constant_per_s": {"rev-vdW-DF2": [-8.2, -4.4, -1.8], "r²SCAN+rVV10": [-9.3, -5.3, -2.6], "optB88-vdW": [-8.4, -4.6, -1.9], "RPBE": [-8.7, -4.9, -2.2], "range": [1.1, 0.9, 0.8], "range_without_RPBE": [1.1, 0.9, 0.8]}}, "backward": {"rev-vdW-DF2_zero_point_change_to_the_top_eV": -0.03, "rev-vdW-DF2_prefactor_over_the_top_at_300_°C_per_s": "1.8e+13", "log10_rate_constant_per_s": {"rev-vdW-DF2": [-11.1, -6.8, -3.8], "r²SCAN+rVV10": [-13.7, -8.9, -5.6], "optB88-vdW": [-11.1, -6.8, -3.8], "RPBE": [-11.3, -7.0, -3.9], "range": [2.6, 2.1, 1.8], "range_without_RPBE": [2.6, 2.1, 1.8]}}}, "in_rev-vdW-DF2": {"apart": {"C2H5*": "C to 1 Si", "CH2*": "C to 2 Si", "CH3*": "C to 1 Si"}, "along_the_path": {"before": {"eV_against_the_top_on_the_structures_mesh": -2.07, "parting_C1–C4_Å": 1.53, "bonded": "C to 1 Si"}, "top": {"eV_against_the_top_on_the_structures_mesh": 0.0, "parting_C1–C4_Å": 2.19, "bonded": "C to 2 Si; C to 1 Si"}, "after": {"eV_against_the_top_on_the_structures_mesh": -1.41, "parting_C1–C4_Å": 2.91, "bonded": "C to 2 Si; C to 1 Si"}}, "at_the_top": {"bonds_to_the_slab_Å": {"C1–Si(s)": [1.95, 2.06], "C4–Si(s)": [2.34]}, "own_bonds_Å": {"C1–H2": 1.09, "C1–H3": 1.09, "C4–H5": 1.1, "C4–H6": 1.09, "C4–H7": 1.09}, "bader_charge_e": -0.92, "bader_charges_e": {"C1": -0.99, "H2": 0.07, "H3": 0.07, "C4": -0.2, "H5": 0.04, "H6": 0.06, "H7": 0.04}, "work_function_eV": {"clean": 5.07, "with_it": 4.34}, "largest_move_of_a_slab_atom_Å": 0.15, "wavenumbers_cm-1": "529i 59 130 174 212 234 499 640 680 732 946 973 1087 1318 1358 1393 2961 3003 3088 3096 3110", "structure_Å": "C1 0.00 0.00 1.46; H2 -0.47 -0.87 1.92; H3 0.63 0.57 2.14; C4 -1.78 1.08 2.13; H5 -1.79 2.17 2.08; H6 -2.70 0.61 1.76; H7 -1.48 0.71 3.11; Si(s) -0.80 1.03 0.00; Si(s) 1.12 -0.87 -0.04"}}, "run_times": ["a search for a fragment's poses with the learned potential PET-MAD (67 atoms): 205 s on 16 vCPUs (Intel Xeon).", "a search for a step's saddles with the learned potential PET-MAD (67 atoms): 626 s on 16 vCPUs (AMD EPYC).", "rev-vdW-DF2 search for a saddle and its ends in our DFT code, with the learned potential PET-MAD choosing the steps, 2 runs (67 atoms): 498 to 1,859 s each on 16 vCPUs (AMD EPYC).", "rev-vdW-DF2 relaxation of a slab in our DFT code (60 atoms): 35 s on 16 vCPUs (Intel Xeon).", "rev-vdW-DF2 single point on a slab in our DFT code, with a search for lower electronic states, 3 runs (60 to 67 atoms): 17 to 256 s each on 16 vCPUs (AMD EPYC, Intel Xeon).", "r²SCAN+rVV10 single point on a slab in our DFT code, with a search for lower electronic states, 2 runs (60 to 67 atoms): 61 to 93 s each on 16 vCPUs (AMD EPYC).", "optB88-vdW single point on a slab in our DFT code, with a search for lower electronic states, 2 runs (60 to 67 atoms): 35 to 101 s each on 16 vCPUs (AMD EPYC, Intel Xeon).", "RPBE single point on a slab in our DFT code, with a search for lower electronic states, 2 runs (60 to 67 atoms): 32 to 34 s each on 16 vCPUs (AMD EPYC, Intel Xeon).", "searches for saddles and their ends with a learned potential, and not DFT (67 atoms): 19 s on one shared H100.", "rev-vdW-DF2 force constants of an adsorbate by finite differences in our DFT code, 2 runs (67 atoms): 266 to 331 s each on 16 vCPUs (AMD EPYC, Intel Xeon)."]}